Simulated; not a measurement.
{"material": "amorphous SiO₂/largely crystalline HfO₂ with an oxide layer of 75% Lu and 25% Zr", "family": "dipole layers between amorphous silica and largely crystalline hafnia", "design": {"dopant": "Lu", "codopant": "Zr", "share": 25}, "added_cations_1e14_per_cm2": {"Lu": 5.44, "Zr": 1.81}, "method": "Learned potentials made this structure. NEP89 quenched the two films, and PET-MAD relaxed them, and then, with every mass set to 25 u, melted the middle of the stack at 5000 K, held it at 3200 K for 4.5 ps, cooled it to 1400 K in 9 ps and then to 100 K, and relaxed it. r²SCAN in our DFT code at 500 eV (PAW, Γ point, dipole correction) then relaxed it for up to 12 steps, towards 0.12 eV/Å. Atoms tagged 0 stayed where the potentials put them, and those tagged 2 moved as one body. The undoped stacks' and crystalline oxides' values were calculated beforehand in our DFT code, with the same PAW files. A threshold shift is the vacuum step of a blank, which is the same stack with a layer of HfO₂, less this stack's.", "check_against_measurements": {"summary": "This method missed its check against measured shifts twice. At first, against the stack with no layer, only three of La, Al, Y, Mg and Sc had the right sign, where four were asked. The blank was brought in after that, and Ti, Ta, Sr and three lanthanides were tried, the last with Y standing in for them in the melt. Differences between layers were then 0.32 V off (root mean square), where 0.25 was allowed and predicting no change gives 0.44. Against the blank, ten of the 11 shifts were too negative, and two of the three measured as positive weren't reproduced. The most negative shift was about twice the largest reported for it, and for the four new elements with negative measured shifts, differences were no better than predicting none. So the check supports a large change's direction, and not its size. Most measured doses are unknown, and two values are inferred from abstracts. The other elements, and the gap, thickness and energy, are unchecked.", "properties": {"threshold shift": {"bar": "missed, with differences between layers 0.32 V off, where 0.25 was allowed and predicting no change gives 0.44, and two of three measured positive shifts not reproduced", "least_change_taken_as_resolved": "0.75 V"}}}, "limits": "There is no silicon channel, gate metal or fixed charge, and the layer was put at the interface by hand. The potentials have no explicit long-range electrostatics. PET-MAD's energies favour large dipoles more than r²SCAN's do, so it probably exaggerates differences between layers. The slab's free faces can set its gap. The melt's height is fixed by an assumed volume for each oxide, which the added thickness mostly repeats.", "zero_of_the_shifts": "The blank only adds HfO₂ to HfO₂, which should shift nothing, yet its vacuum step lies 0.26 ± 0.05 V from that of the stack with no layer, for an unknown cause. So the zero of these shifts is unsure by about that much, and those from the blank were mostly more negative than the measured ones. This layer's mean shift is negative from the blank and positive from the stack with no layer, so the calculation doesn't show which way it moves a threshold.", "cells": 127, "threshold_shift_V": {"mean": -0.255, "standard_error": 0.071}, "added_thickness_angstrom": {"mean": 2.543, "standard_error": 0.023}, "slab_gap_r2SCAN_plus_HSE06_opening_eV": {"mean": 4.926, "standard_error": 0.062}, "energy_per_cation_from_crystalline_oxide_eV": {"mean": 0.21, "standard_error": 0.031}, "single_cells_shifts_V": [-1.3, -0.66, -0.29, -0.69, -0.45, 0.71, -1.12, -0.22, -0.69, -0.05, -0.14, -0.89, -1.44, 0.08, 0.03, -0.47, -0.85, -0.09, 0.4, -0.88, -0.95, -1.08, -0.1, 0.13, 0.04, -0.15, -0.79, -0.74, -0.69, 0.47, 1.51, -0.49, -0.45, -0.01, 1.29, -1.74, -0.96, -0.85, -0.09, -0.76, -0.15, 0.34, -0.21, 0.18, -0.42, -0.81, -0.08, -0.9, -1.15, -1.1, -0.57, 0.46, -0.96, 0.73, 0.9, 1.15, 0.37, -1.96, 0.09, -0.47, 0.8, -1.01, -0.01, 0.03, -1.32, 0.11, -0.11, -0.94, 0.11, -0.63, 0.29, 1.47, -1.66, 0.32, -0.75, 0.01, -0.31, -1.69, -0.36, -0.38, 0.37, 0.34, -1.16, 0.11, -1.39, -1.22, 0.55, -0.17, -1.33, -0.69, 0.11, 1.58, 1.12, 0.34, 0.12, -1.02, -0.1, -0.29, -0.14, -1.32, -0.53, 1.01, 1.52, -0.2, 0.63, -0.47, -1.68, 0.08, -0.12, 0.54, -1.43, 0.83, -1.2, 1.06, 0.23, -1.23, -1.18, 0.12, -1.09, 0.34, 1.38, 1.57, 0.26, -1.48, -0.83, 0.49, -0.76], "report": "Means over 127 cells, each ± its standard error. Learned potentials melted, quenched and relaxed them, and r²SCAN relaxed their middles further.\nLeft out: 1 because an atom of the melt reached an outer face.\nThreshold shift from the blank: −0.25 ± 0.07 V. Single cells scatter by 0.80 V, with quartiles of −0.86, −0.20 and +0.25 V.\nThat is a dipole of −0.09 ± 0.03 D for each added cation, counted positive where the hafnia's side is positive.\nFrom the stack with no layer, the shift would be +0.01 ± 0.07 V. The check against measurements didn't settle which zero is better. The two zeros give opposite signs here.\nFormal ionic charges on the same atoms, with no electronic screening, would give −0.53 ± 0.33 V from the blank.\nIn 4 of the cells, HSE06 at fixed atoms moves the shift by −0.04 ± 0.03 V. That isn't included.\nNo measured shift was compared for Lu.\nNo measured shift was compared for Zr.\nLu: effective coordination number 5.1, with Lu–O bonds of 2.20 Å. Of its oxygens, 48% also bind Si and 55% Hf. Its depths have a standard deviation of 2.0 Å.\nZr: effective coordination number 5.1, with Zr–O bonds of 2.07 Å. Of its oxygens, 31% also bind Si and 60% Hf. Its depths have a standard deviation of 1.7 Å.\nAgainst the stack with no layer, Si–O–Si bridges change by −3.3 ± 0.2 a cell, and oxygens on just one Si by +6.7 ± 0.4. Against the blank, whose HfO₂ itself opens about two bridges, they change by −1.3 ± 0.2 and +2.6 ± 0.4.\nThickness added to the stack with no layer: +2.54 ± 0.02 Å. The melt was held 2.57 Å taller, by an assumed 35.4 Å³ for each added cation with its oxygen, so this thickness mostly repeats an input.\nGap of the whole slab: 4.93 ± 0.06 eV, against 5.09 in the blank. It is r²SCAN's mean of 3.91 eV, plus the 1.02 eV that HSE06 adds in 4 of the cells.\nIn r²SCAN the highest filled state lies 92% on O, with 22% in the two unmelted outer layers. In r²SCAN the lowest empty state lies 44% on O, 40% on Hf, 9% on Zr, with 52% in the two unmelted outer layers. A state's shares are as our DFT code divides it among the atoms, and another division would give other shares.\nEnergy to take in a cation from Lu₂O₃ (space group 206, relaxed in r²SCAN in VASP) and ZrO₂ (space group 14, relaxed in r²SCAN in VASP): +0.21 ± 0.03 eV. It includes what the fast quench leaves in the glass.\nr²SCAN's root mean square force on the melted atoms was 0.19 eV/Å before it relaxed them. The largest force left in a cell has a median of 0.10 eV/Å, and is at most 1.61.", "run_times": ["melt and quench of 2 cells with the learned potential PET-MAD, 64 runs (165 atoms): 2,137 to 4,841 s each on 4 vCPUs (AMD EPYC, Intel Xeon).", "r²SCAN relaxation in our DFT code, 127 runs (165 atoms): 140 to 736 s each on 16 vCPUs (AMD EPYC, Intel Xeon).", "HSE06 single point in our DFT code, 4 runs (165 atoms): 404 to 910 s each on 16 vCPUs (AMD EPYC, Intel Xeon)."]}